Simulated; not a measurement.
{"material": "amorphous Sb₂₀Te₆₆Se₁₄", "nominal_atomic_percent": {"Sb": 20.0, "Se": 14.0, "Te": 66.0}, "how_its_cells_were_made": "A learned potential (a NEP) cooled 6 melts of about 100 atoms (starting temperature 1200 K) at 0.7 to 2.1 K/ps, under 0.3 GPa, and another, PET-MAD, annealed them. VASP, in r²SCAN+rVV10 without spin, then relaxed each glass's atoms and volume at 0 K. The melts were cooled under a load, which was chosen to bring six trial glasses near their measured densities. So fast a quench leaves more disorder than a real glass has, and the composition may really crystallise or unmix.", "cells": 6, "density": {"method": "The volume that VASP's r²SCAN+rVV10 gave after the learned potential's quench.", "known_error": "It was about 4% under the measured density in 32 chalcogenide glasses and films.", "g_per_cm3": 5.71}, "thermal_conductivity": {"method": "Calculated by the harmonic theory of Allen and Feldman, in r²SCAN+rVV10 without spin, by our plane-wave PAW DFT code. That relaxed each cell's atoms again at its volume, to 0.003 eV/Å, and found its force constants by perturbation theory, at 300 eV and Γ. They were interpolated to 4×4×4 wavevectors. The long-ranged forces of the Born charges are left out in every cell, where the filled and empty levels at that k-point, which may be a defect's, lie within 0.5 eV, and the levels there are smeared by 0.05 eV. A mode's diffusivity sums its couplings to the others by the heat flux, and we gave that sum's delta function a Gaussian's standard deviation of 0.26 to 0.27 meV, which is four spacings of the lower half of the modes. The modes have Bose–Einstein statistics, and the structure is frozen at every temperature. Anharmonicity, the long free paths of sound waves, any electrons' heat and a film's interfaces are left out.", "known_error": "It usually reads low, and it failed its check on changes. For about 35 chalcogenide glasses and films at room temperature, it gave a median of about 0.75 of the measured value, and 0.6 to 1.15 for eight in ten. Most bulk selenides read about 0.7, as did Ge₂Sb₂Te₅, the best-measured film, while one laboratory's films and two Te-rich glasses mostly read high. It followed the changes among bulk Ge–Ga–Se glasses, but among like tellurides it did worse than assuming none. Other temperatures are unchecked, and many such glasses soften or crystallise below 600 K.", "numerical_tests": "In tests on about ten chalcogenide cells, another k-point moved the value at 300 K by up to 4%, and the recommended 500 eV by about 1% at most. Leaving out the Born charges' forces lowered it by 2 to 6%. VASP's force constants, with our own sum, gave 7% more in one cell. Twice the atoms moved GeSe₂'s by −1 ± 3%.", "cautions": ["Some of these results are doubtful; see the notes after them."], "at_300_k_w_per_m_k": 0.152, "its_standard_error_over_the_cells": 0.004, "by_cell_at_300_k_w_per_m_k": {"1": 0.16, "2": 0.15, "3": 0.141, "4": 0.149, "5": 0.148, "6": 0.164}, "thermal_diffusivity_at_300_k_mm2_per_s": 0.131, "by_temperature_w_per_m_k": {"100 K": 0.143, "150 K": 0.149, "200 K": 0.151, "250 K": 0.152, "300 K": 0.152, "400 K": 0.153, "500 K": 0.153, "600 K": 0.153}, "notes_on_the_results": {"cautions": ["In cells 2, 3, 4, 5 and 6, some interpolated modes away from Γ are imaginary, and are left out."]}}, "minimum_thermal_conductivity": {"method": "Cahill and Pohl's formula, for comparison, with the speeds of sound from Voigt's averages of VASP's r²SCAN+rVV10 elastic constants. For those a learned potential proposed how the ions follow a strain.", "known_error": "It reads high. For about 35 chalcogenides, the value at 300 K was a median 1.3 times the measured one, and 1.1 to 2.1 for eight in ten. Such cells' Young's moduli average about 14% under the measured ones, so the speeds are probably a little low.", "longitudinal_and_transverse_speeds_km_per_s": [2.18, 1.17], "at_300_k_w_per_m_k": 0.23, "at_high_temperature_w_per_m_k": 0.24}, "thermodynamics": {"method": "Our harmonic sums over the same r²SCAN+rVV10 modes of our DFT code, at constant volume.", "known_error": "They weren't checked against measurements. They leave out anharmonicity, expansion, the glass transition and the configurational entropy.", "heat_capacity_j_per_g_k": {"100 K": 0.176, "150 K": 0.192, "200 K": 0.199, "250 K": 0.202, "300 K": 0.204, "400 K": 0.206, "500 K": 0.207, "600 K": 0.207}, "vibrational_entropy_at_300_k_j_per_k_and_mole_of_atoms": 50.5, "zero_point_energy_mev_per_atom": 17.1}, "vibrations": {"method": "Our sums over the same harmonic r²SCAN+rVV10 modes and Allen–Feldman diffusivities of our DFT code, with the cells pooled. A participation ratio is 1 where all atoms share a mode's energy equally.", "known_error": "They weren't checked against measurements. In four cells of various glasses, VASP's wavenumbers agreed within about 5 cm⁻¹ (root mean square). So small a cell describes the lowest band poorly, and overstates a localised mode's participation ratio.", "columns": ["per cent of the modes", "their mean diffusivity in mm²/s", "per cent of the conductivity at 300 K", "their mean participation ratio at Γ"], "by_wavenumber_per_cm": {"0 to 20": [4.1, 0.472, 15.2, 0.43], "20 to 40": [13.6, 0.266, 28.2, 0.51], "40 to 60": [16.5, 0.178, 22.8, 0.5], "60 to 80": [15.8, 0.127, 15.6, 0.44], "80 to 100": [11.2, 0.089, 7.7, 0.31], "100 to 120": [7.7, 0.057, 3.3, 0.2], "120 to 140": [7.5, 0.047, 2.6, 0.2], "140 to 160": [9.7, 0.039, 2.8, 0.2], "160 to 180": [8.1, 0.025, 1.5, 0.15], "180 to 200": [2.9, 0.005, 0.1, 0.05], "200 to 220": [2.8, 0.005, 0.1, 0.04], "220 to 240": [0.3, 0.001, 0.0, 0.03]}}, "notes_on_the_results": {"remarks": ["2 of the 6 melts showed Bragg peaks at first, and ended amorphous only when cooled again, faster."]}, "run_times": ["r²SCAN+rVV10 relaxation, perturbation theory and Allen–Feldman sums in our DFT code, 6 runs (100 atoms): 3,030 to 3,630 s each on 16 vCPUs (AMD EPYC)."]}